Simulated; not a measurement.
{"formula": "ScTaC2", "space_group": "R-3m", "property": "Bader charges", "method": {"name": "r²SCAN, with Bader's analysis of the density", "program": "our DFT code", "known_error": "In our tests on over 100 crystals, our DFT code's and VASP's mean charges of an element differed by 0.01 e in the median, and by about 0.3 e at most, in perchlorates, where our DFT code's match a calculation with all the electrons."}, "notes": ["A Bader charge is not an oxidation state: in a salt it's usually smaller, and in an alloy it also counts how the atoms share the space.", "Our own script averages the atoms' charges, and gives any maximum of the density on a bond between two like atoms of a non-metal or metalloid to those atoms.", "Electrons between the atoms, as in an electride, count as an atom's unless the density has a maximum there.", "The values leave out spin–orbit coupling."], "structure": {"cell": {"a": 3.194, "c": 15.89}, "sites": [["Sc", "3a", 0, 0, 0], ["Ta", "3b", 0, 0, 0.5], ["C", "6c", 0, 0, 0.2446]], "relaxed_in": "r²SCAN", "starting_structure": "a calculated one from the Open Quantum Materials Database"}, "values": {"mean_charges_e": {"Sc": 1.73, "Ta": 2.11, "C": -1.92}, "mean_basin_volumes_Å3": {"Sc": 8.9, "Ta": 10.8, "C": 13.5}}, "ground_state": {"method": "r²SCAN", "program": "our DFT code", "energy_above_hull_meV_per_atom": 0, "magnetic_order": "none"}, "run_times": {"this_property": ["Our DFT code, r²SCAN single point with Bader charges (4 atoms, 5,324 k-points): 13 s on 4 vCPUs (AMD EPYC)."]}}